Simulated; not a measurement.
{"formula": "V2MoCr", "space_group": "F-43m", "property": "optical response and colour of a metal", "method": {"name": "r²SCAN", "program": "dft", "known_error": "In our tests on 21 metals, its reflectance near 633 nm missed the measured one by 4 percentage points in the median, but by 19 to 28 in copper, TiN and AuAl₂, and in an earlier test by 38 in VN."}, "notes": ["The spectrum is that of independent particles, without local fields or spin–orbit coupling. The free electrons' damping isn't calculated, but taken as 0.1 eV. The transitions between bands are smeared by 0.1 eV, and their lifetimes, which would smooth peaks and dips, are left out.", "A reflectance is a flat surface's at normal incidence, and the colour is that of its mirror reflection in daylight. They and ε are means over polarisations. The film is free-standing and has that mean ε, and the sunlight is AM1.5G. The sphere is far smaller than the wavelength, and a value for a range is a mean over photon energy.", "The lowest plasmon is taken as the first energy at which ε₁ rises through zero with an ε₂ under 2, or under 5 if that zero is sharp. The strongest peak of energy loss can lie far higher. Over 8 eV ε₁ often grazes zero, so the plasmon can be many eV wide, and another zero could have counted. Its energy hasn't been tested against measurement.", "The remaining notes are on the crystal's structure and ground state.", "r²SCAN puts the magnetic metals Cr, Fe and Co too low in energy beside many of their compounds, so one that has been made can seem unstable, most of all where that element is among its competing phases."], "values": {"unscreened_plasma_energy_of_free_electrons_eV": 7.1, "lowest_plasmon_eV": 11.04, "interband_onset_eV": null, "reflectance_percent": {"450 nm": 56, "550 nm": 63, "633 nm": 61, "650 nm": 61}, "permittivity_at_633_nm": {"ε1": 0.97, "ε2": 34}, "interband_ε2": {"0.5 eV": 66, "0.75 eV": 32, "1 eV": 31, "1.25 eV": 32, "1.5 eV": 29, "2 eV": 33, "3 eV": 25, "5 eV": 14}, "colour_CIELAB": {"L*": 83, "a*": -2, "b*": 4, "C*": 5}, "sunlight_absorbed_by_an_opaque_piece_percent": 34, "daylight_through_a_10_nm_film_percent": 13, "absorption_of_a_small_sphere_in_water_um2_per_um3": {"400 to 700 nm": 9.4, "700 to 1350 nm": 4.1}, "mean_interband_ε2_from_800_to_2500_nm": 34}, "structure": {"cell": {"a": 5.965}, "sites": [["V", "4a", 0, 0, 0], ["V", "4c", 0.25, 0.25, 0.25], ["Mo", "4b", 0.5, 0.5, 0.5], ["Cr", "4d", 0.75, 0.75, 0.75]], "relaxed_in": "r²SCAN", "starting_structure": "a calculated one from the Open Quantum Materials Database"}, "ground_state": {"method": "r²SCAN", "program": "dft", "energy_above_hull_meV_per_atom": 81, "magnetic_order": "none"}, "notes_on_the_results": {"notes": ["The mean ε₁ first rises through zero at 1.51 eV, but with an ε₂ of 30 that is too damped to count as a plasmon. The lowest zero that is sharp, or has little loss, is the plasmon at 11.04 eV.", "Up to 8 eV, the mean ε₂ of the transitions between bands has a local peak of 4.9 at 7.7 eV. It is already over 1 at 0.3 eV, the lowest energy that is looked at, so no onset is given. A clear window, in which it stays under 1 just above the plasmon, is looked for only where the plasmon lies under 5 eV.", "The absorption of a small sphere of it in water has no strong, clear peak between 0.5 and 5 eV, but rises to 24 μm² per μm³ by 5 eV. The sphere's plasmon needs ε₁ near −3.5 and a small ε₂.", "The remaining notes are on the crystal's structure and ground state.", "Another structure of this formula, one built by analogy with a form of V₂WMo, in space group Fm-3m, lies 20 meV per atom below the crystal."]}, "run_times": {"this_property": ["r²SCAN single point with independent-particle optics (4 atoms, 10×10×10 k-mesh, 66 bands, k·p interpolation between the k-points): 59 s on 4 vCPUs (Intel Xeon)."]}}